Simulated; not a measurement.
{"film": "Rh", "face": "Rh(111)", "precursor": "[RhCl(CO)2]2", "co_reactants": ["Al(CH3)3"], "about": "A calculated cycle of thermal atomic layer deposition (ALD), in growth on one face of the film itself, so it says nothing of nucleation on another material. Its values are calculated, and use a measurement only where they say so. The precursor and the process may never have been tried, and volatility wasn't calculated. * marks an adsorbed species, (g) a gas and (s) a solid. Formulas show which atoms are joined, and no multiple bonds.", "caveat": "In rev-vdW-DF2's tests of this slab with Cl, CO and an adatom, a finer k-mesh than the energies' moved an energy of adsorption by up to 0.01 eV (0.6%), a wider cell (where the site was the same) by 0.04 eV (2.1%), and more held layers by 0.06 eV (3.0%), where the percentages are of those energies' mean size. The clean slab has no moment in rev-vdW-DF2, but r²SCAN+rVV10 has a magnetic state that is 3 meV an atom lower, which isn't used.", "series": ["Thermal ALD on Rh(111) with Al(CH3)3, in which the metal's precursor changes", "Thermal ALD on Rh(111) from [RhCl(CO)2]2, in which the co-reactant changes", "Thermal ALD from [RhCl(CO)2]2 and Al(CH3)3, in which the film or its face changes"], "conditions": "[RhCl(CO)2]2 at 10 Pa for 2 s, then Al(CH3)3 at 100 Pa for 10 s, each followed by 5 s in vacuum. Single RhCl(CO)2 units are in equilibrium with larger molecules, which are taken to land as such units with no barrier. Single Al(CH3)3 units are in equilibrium with larger molecules, which are taken to land as such units with no barrier.", "method": {"slab": "The slab was cut from the crystal at rev-vdW-DF2's lattice (a = 3.811 Å), and is 6.6 Å thick, with its lowest 50% of atoms held.", "dft": "Plane-wave PAW DFT in our DFT code. Each adsorbed fragment and each step was calculated alone on a slab about 11 to 14 Å wide. Learned potentials proposed poses and paths, and rev-vdW-DF2 gave the structures and the adsorbates' harmonic vibrations. r²SCAN+rVV10, optB88-vdW and RPBE are single points on those. optB88-vdW is close kin to rev-vdW-DF2, so their agreement shows little. RPBE has no dispersion, and can leave a molecule unbound on those structures, which acts as a false barrier to its landing, so its kinetics means little for bulky precursors.", "network": "The steps were listed by rule: the loss of each ligand, the scissions of small fragments, chosen transfers of H and of ligands, and the ways to volatile products. A step outside that list may be faster. A metal complex or silane that any of our cycles doses is taken only in the pose in which it lands, even where a step makes it on the face. Some have a form that is lower by 0.2 to about 2 eV, so such a step can be far too slow. No step here joins C* to C2*, which can matter. The co-reactant by itself runs on all this cycle's steps, which depend on the precursor's ligands, so its own deposit, and whether growth counts as self-limited, can differ greatly between cycles on one face.", "rates": "Harmonic transition-state theory, on the adsorbates' own modes less a saddle's lowest, with those under 50 cm⁻¹ raised to that, and ideal gases with their full entropy. There's no tunnelling, and equivalent paths count once. Diffusion and a molecule's landing in its adsorbed state are assumed to have no barrier. An atom joins or leaves a solid, with no barrier, as a bare adatom. On a flat face a lone one usually lies well above the solid, so the last ligand may leave more easily at a real step or island. A metal atom can also do so with one of the face's O, as at a kink, and in a further run with one halogen. Either can give etching, which may or may not be real. Where DFT's layers of a compound film's own elements, or of Al or Zn, gather into islands, atoms also pass straight between those and the solids, which can speed etching as well as growth, though a step's values are a lone adatom's. Other atoms first have to leave theirs.", "simulation": "Our own mean-field rate equations, with 15 sites a nm² and nothing fitted to measurements, ran from the clean face for up to 100 cycles. Residues can go on building up for thousands, so even a growth that isn't marked as still changing may later fall, or stop. By-products never return, one with a metal, Si or B but no C or H leaves no faster than its vapour pressure in that functional allows (where it isn't also a reactant, and the calculated solids and 100 Pa of O2 can make it up; RPBE's is often many powers of ten above the others', and can give false etching), and the face keeps its structure. In a cycle, residues stay on top and block the face, and a solid that their chemical potentials favour is only noted. The precursor was also run by itself, on the steps that all its cycles on this face share, and once more with its metal's carbides, nitrides, oxides and phosphides free to grow and one atomic layer of the film within reach. Any carbon of its own can also become graphite, with no barrier, in a third such run, and in no other. In those three its own O, and its N except on a nitride, are crowded as its other fragments are. No other solid has a surface of its own, so the model can miss the growth of an oxide that ends a real window. The cycles ended sooner only where they repeated exactly, or were very slow to integrate. Any others are marked as still changing if their deposit varied by over 5% plus 0.005 atoms a nm² in the last 30, unless they swing. A swing's mean can depend on the time steps. Bare foreign adatoms that are under 1e-20 a site name no solid, unless the face also holds islands of them, or bare carbon chains. A gas whose solids weren't calculated is assumed to have another halide's vapour pressure: RhCl3 takes RhI3's. In rev-vdW-DF2 at 300 °C, 37 pairs of one metal's like chlorides, bromides and iodides, of which at least one was under 100 Pa, differed by a mean 0.8 powers of ten (6% of the free energy of vaporisation), and Mo's and Rh's fluorides by up to 4.", "crowding": "A fragment's binding weakens as in DFT's layers of it, or of one with the same two or more atoms other than H, and steeply beyond the densest, which a small cell can make too sharp for a large ligand. Any other, and NH3, is raised by the layer's spreading pressure times its van der Waals footprint, and if it's volatile by at most its binding. Any attraction in DFT's layers is left out, unless single atoms gather into islands. A gas with a calculated vapour pressure counts as volatile above 1e-4 Pa, a sharp switch that can itself start or stop the growth. Only this cycle's own layers lend their curves, so another cycle on this face may crowd the same fragment differently. A molecule that may lie on top of the layer takes almost no room, so one that evaporates slowly can pile up past a layer. A metal complex's saddle is raised as its reactants are, and any other by the mean of its two sides. There are no hydrogen bonds between unlike species, so NH3 and H2O are hindered too much. In 5678 of our rev-vdW-DF2 calculations of a fragment or a saddle in a layer of another, made after this rule was chosen, the mean rise was 0.52 eV, and 0.80 eV by this rule, whose mean error was 0.50 eV (77% of the rises' mean size). 40% of those layers were of O, CO, Cl or F, and 75% on pure metals. A full layer can jam, since a step's products need their whole size in it, which can give a false lack of growth. Growth can be very sensitive to those sizes: making one residue 7% smaller cut one cycle's a hundredfold, and giving fragments that differ only in H their own sizes, in place of one, moved some onsets by over 200 K, in several functionals alike. The model also assumes that H crowds only H, that bare metal atoms crowd only each other, that a co-reactant's own O, N, halogen, Si, B, Al or Zn species crowd only each other (but for O beside a halide or oxide precursor), and that all the rest crowd each other. In DFT's layers those groups do crowd each other. The assumption stands in for a real layer's defects and for reactions on top of it, so the groups' amounts can add up to more than a real face holds. One further run has a single group."}, "checks_against_measurements": ["This model missed our pass mark against published processes (70% of each outcome right, and temperatures within 50 K, better than guessing their median and 75% in order). So did an earlier version, whose cases guided its changes. It ran at its own doses, on flat faces, and is fitted to no case, but wasn't built blind to any. Growth counted, self-limited or not, at any temperature that the paper tried, unless one foreign solid stayed favoured. The figures are rev-vdW-DF2's. Its new cases are too few for a pass. Of 6 processes that grew the metal, it grew it in 3, but all of those are just old cases with one more dose. In 6 that grew an oxide or a nitride, it grew no metal, but nothing else either. For 7 precursors, its temperatures of decomposition were a mean 219 K from the published ones (42% of the absolute temperature; +162 K with its sign), or 120 K (23%; +40 K) if their carbon can become graphite, against 85 K for guessing their median. Many of the published ones are only upper bounds, and one is disputed. On the old cases, which are no test of the changes, it grew the metal in 19 of the 24 that did (RPBE in 4, and rev-vdW-DF2 in 2 if every adsorbate crowds every other), and wrongly in 3 of the 11 that didn't. It was off by 78 K (16%; +58 K) in 18 lowest reported temperatures of growth, against 47 K for guessing, and by 267 K (50%; +255 K) in 8 of decomposition, or 126 K (24%; +37 K) with graphite, against 86 K. Temperatures outside 50 to 650 °C count as those ends, and without graphite 9 of the 15 precursors didn't decompose below 650 °C. Most of the processes that grew the metal burn the ligands of Ru, Rh or Ir, and none confirms the model's growth from a chloride, or of a silicide or an aluminide.", "Against the tabulated enthalpies of 26 whole reactions of 12 precursors (halides, carbonyls and RuO₄), for each molecule of precursor, the mean absolute error was 1.57 eV (47% of the mean size) in rev-vdW-DF2, 1.59 (47%) in r²SCAN+rVV10, 1.94 (57%) in optB88-vdW and 1.76 (52%) in RPBE. Every one was too far uphill in every method, so the methods' spread doesn't show this error. VASP repeated three of them in all but RPBE, and was a further 0.05 to 0.36 eV uphill (2% to 13% of the error). In rev-vdW-DF2, 93 differences between them of over 0.3 eV (5.1 on average) were 15% off, and 95% had the right sign. So rev-vdW-DF2 missed our pass mark (0.5 eV and 15%). For 3 that burn two precursors' ligands, the mean absolute error was 5.53 eV (8.9% of the mean size) in rev-vdW-DF2, 4.46 (7.1%) in r²SCAN+rVV10, 5.67 (9.1%) in optB88-vdW and 4.88 (7.8%) in RPBE. So rev-vdW-DF2 missed our pass mark (the same).", "Against 15 barriers of small molecules on Ru, Rh, Ir and NiAl, derived from measurements (three are those of functionals that match molecular beams, one of them RPBE), the mean absolute error was 0.41 eV (46% of the mean size) in rev-vdW-DF2, 0.50 (55%) in r²SCAN+rVV10, 0.35 (39%) in optB88-vdW and 0.16 (18%) in RPBE. On average rev-vdW-DF2 put the 7 from the gas 0.56 eV (77%) too low, the 5 splittings on the surface 0.29 eV (31%) too low and the 3 recombinations 0.28 eV (22%) too high. In rev-vdW-DF2, 29 differences between them of over 0.2 eV (0.87 on average) were 58% off, and 86% had the right sign. So rev-vdW-DF2 missed our pass mark (0.2 eV and 25%, with differences under 50% off and 85% right in sign). RPBE met it. Trends between faces are barely tested. No measured case had a halogen, a precursor or a large ligand, or was on Mo or a silicide.", "Against 9 binding energies of H, O and small molecules on Ru, Rh and Ir, derived from measurements, the mean absolute error was 0.33 eV (29% of the mean size) in rev-vdW-DF2, 0.49 (43%) in r²SCAN+rVV10, 0.33 (29%) in optB88-vdW and 0.29 (25%) in RPBE. In rev-vdW-DF2, all of them were too strong. RPBE's error is mostly that of NH₃ and two alkanes, which it binds too weakly or not at all. In rev-vdW-DF2, 7 differences between them of over 0.2 eV (0.61 on average) were 25% off, and 100% had the right sign. So rev-vdW-DF2 missed our pass mark (0.2 eV and 25%, with differences under 50% off and 85% right in sign). Trends between faces are barely tested. No measured case had a halogen, a precursor or a large ligand, or was on Mo or a compound."], "this_network": {"fragments": 56, "steps": {"with a saddle": 82, "with no saddle on their lowest proposed path": 4, "with an estimated top": 5, "dropped, since a fragment of theirs falls apart by itself": 1}, "layers": 14}, "how_steps_are_given": "Each functional's list is the reaction energy and the barrier (electronic, in eV), and log10 of the rate constant per second at 200, 300 and 400 °C. All are for the bare face, and count from reactants that lie apart, so crowding changes them. A rate is the constant times each reactant's coverage, and a landing's is for one site at its dose's pressure. The bonds and the prefactor are rev-vdW-DF2's, and the prefactor goes with the electronic barrier at 300 °C. The lists of fastest steps rank only scissions, chosen transfers and desorption, and not additions or most other reverse steps, which may be faster.", "cycle": {"simulation": "rev-vdW-DF2's at 175 °C", "outcome": "self-limited growth, with solid C favoured", "its last cycle's balance for each Rh atom, to two figures, without traces but with side reactions, which an endless supply of gas can make huge": "0.46 [RhCl(CO)2]2(g) + 0.073 RhCl(CO)2(g) + 0.33 Al(CH3)3(g) → Rh(s) + 0.33 AlCl3(g) + 0.5 C2H2(g) + 2 CO(g) + 0.99 H2(g)", "doubt": "For its gases to leave at 175 °C, the model's crowding has to weaken their binding: C2H2's by at least 1.2 eV. On a real face they may stay, or react in another way.", "route": "One closed route along that cycle's net flows, for one unit of Rh. Others run beside it, so its net reaction needn't be the balance.", "net": {"reaction": "1/2 [RhCl(CO)2]2(g) + 1/3 Al(CH3)3(g) → Rh(s) + 1/3 AlCl3(g) + 1/2 C2H2(g) + 2 CO(g) + H2(g)", "electronic energy, and free energy at 200, 300 and 400 °C with each gas at 1 bar, in eV": {"rev-vdW-DF2": [2.24, 0.07, -0.31, -0.7], "r²SCAN+rVV10": [2.5, 0.33, -0.06, -0.44], "optB88-vdW": [2.2, 0.03, -0.35, -0.74], "RPBE": [2.31, 0.14, -0.25, -0.63]}, "agreement": "The functionals agree on the sign at 300 °C, where they differ by up to 0.29 eV, or 120% of its mean size.", "by_other_methods": {"about": "Enthalpy at 298 K, partly from measurement. The gases and the solid's free atoms are in each method, in Gaussians, with rev-vdW-DF2's vibrations. The atoms condense by their elements' measured enthalpies of sublimation (CRC Handbook, 2000), and a compound forms from its elements in rev-vdW-DF2. It has no spin–orbit coupling, whose lowering of a heavy atom would put deposition further downhill. No rate or simulation uses it. Against the tabulated enthalpies of 12 reductions of gaseous halides and oxides by H₂, the mean absolute error was 0.46 eV (20% of the mean size) in ωB97M-V, 0.55 (23%) in ωB97M(2) and 0.35 (15%) in CCSD(T). So ωB97M-V missed our pass mark (0.5 eV and 15%). On the 26 reactions by which the slabs' methods were checked, the mean absolute error was 0.72 eV (21% of the mean size) in ωB97M-V, 0.85 (25%) in ωB97M(2) and 0.32 (9.4%) in CCSD(T). On the 3 that burn ligands, the mean absolute error was 1.68 eV (2.7% of the mean size) in ωB97M-V, 1.68 (2.7%) in ωB97M(2) and 0.32 (2.1%) in CCSD(T) (on the 1 that gave a value). No scored case had Rh or Ir.", "enthalpy_at_25_°C_eV": {"ωB97M-V": 1.01, "ωB97M(2)": 1.57}}}, "doses": [{"dose": "[RhCl(CO)2]2", "sum": "1/2 [RhCl(CO)2]2(g) + 1/3 Al* → Rh(s) + 1/3 AlCl3(g) + 2 CO(g)", "steps": [{"step": "[RhCl(CO)2]2(g) → 2 RhCl(CO)2*", "times": "1/2", "rev-vdW-DF2": [-4.76, 0.0, 3.6, 3.6, 3.5], "r²SCAN+rVV10": [-5.65, 0.0, 3.6, 3.6, 3.5], "optB88-vdW": [-4.65, 0.0, 3.6, 3.6, 3.5], "RPBE": [-2.03, 0.0, 3.6, 3.5, 2.6]}, {"step": "RhCl(CO)2* + Al* → Rh(CO)2* + AlCl*", "note": "Its top is the highest of several saddles.", "rev-vdW-DF2": [-0.75, 0.23, 10.4, 10.8, 11.1], "r²SCAN+rVV10": [-0.79, 0.35, 9.1, 9.7, 10.2], "optB88-vdW": [-0.75, 0.19, 10.8, 11.2, 11.4], "RPBE": [-1.11, 0.16, 11.1, 11.4, 11.6], "bonds_at_the_saddle": "Rh–Cl 2.39 Å, Cl–Al 3.13 Å", "log10_prefactor": 12.8}, {"step": "Rh(CO)2* → Rh(CO)* + CO*", "rev-vdW-DF2": [0.16, 0.29, 10.0, 10.6, 11.0], "r²SCAN+rVV10": [0.25, 0.35, 9.4, 10.1, 10.5], "optB88-vdW": [0.13, 0.24, 10.6, 11.0, 11.4], "RPBE": [0.0, 0.12, 11.8, 12.0, 12.2], "bonds_at_the_saddle": "Rh–O 3.14 Å", "log10_prefactor": 13.1}, {"step": "Rh(CO)* → Rh* + CO*", "rev-vdW-DF2": [0.14, 0.35, 9.2, 9.9, 10.3], "r²SCAN+rVV10": [0.17, 0.31, 9.6, 10.2, 10.6], "optB88-vdW": [0.18, 0.34, 9.3, 9.9, 10.4], "RPBE": [0.25, 0.42, 8.5, 9.3, 9.8], "bonds_at_the_saddle": "Rh–C 2.54 Å", "log10_prefactor": 12.9}, {"step": "AlCl* → Al* + Cl*", "times": "2/3", "rev-vdW-DF2": [0.51, 0.9, 2.8, 4.4, 5.6], "r²SCAN+rVV10": [0.48, 0.95, 2.2, 3.9, 5.2], "optB88-vdW": [0.6, 0.97, 2.0, 3.8, 5.1], "RPBE": [1.03, 1.36, -2.2, 0.4, 2.1], "bonds_at_the_saddle": "Al–Cl 2.71 Å", "log10_prefactor": 12.3}, {"step": "AlCl* + Cl* → AlCl2*", "times": "1/3", "rev-vdW-DF2": [0.22, 0.39, 8.5, 9.3, 9.8], "r²SCAN+rVV10": [0.27, 0.44, 8.1, 8.9, 9.5], "optB88-vdW": [0.14, 0.34, 9.1, 9.7, 10.2], "RPBE": [0.07, 0.3, 9.5, 10.1, 10.5], "bonds_at_the_saddle": "Al–Cl 2.38 Å", "log10_prefactor": 12.7}, {"step": "AlCl2* + Cl* → AlCl3*", "times": "1/3", "rev-vdW-DF2": [0.25, 0.34, 9.0, 9.6, 10.1], "r²SCAN+rVV10": [0.26, 0.35, 8.9, 9.5, 10.0], "optB88-vdW": [0.17, 0.29, 9.5, 10.0, 10.4], "RPBE": [0.14, 0.29, 9.5, 10.0, 10.4], "bonds_at_the_saddle": "Al–Cl 2.50 Å", "log10_prefactor": 12.6}, {"step": "AlCl3* → AlCl3(g)", "times": "1/3", "rev-vdW-DF2": [2.13, 2.13, -5.6, -1.8, 0.8], "r²SCAN+rVV10": [2.53, 2.53, -9.9, -5.4, -2.2], "optB88-vdW": [2.13, 2.13, -5.6, -1.9, 0.7], "RPBE": [0.93, 0.93, 7.1, 8.6, 9.7], "log10_prefactor": 16.8}, {"step": "CO* → CO(g)", "times": "2", "rev-vdW-DF2": [2.1, 2.1, -5.7, -1.9, 0.7], "r²SCAN+rVV10": [2.3, 2.3, -7.8, -3.7, -0.8], "optB88-vdW": [2.0, 2.0, -4.6, -1.0, 1.5], "RPBE": [1.58, 1.58, -0.2, 2.7, 4.6], "log10_prefactor": 16.6}, {"step": "Rh* → Rh(s)", "reaction_energy_eV": {"rev-vdW-DF2": -1.55, "r²SCAN+rVV10": -1.62, "optB88-vdW": -1.47, "RPBE": -1.36}}]}, {"dose": "Al(CH3)3", "sum": "1/3 Al(CH3)3(g) → 1/3 Al* + 1/2 C2H2(g) + H2(g)", "steps": [{"step": "Al(CH3)3(g) → Al(CH3)3*", "times": "1/3", "rev-vdW-DF2": [-2.23, 0.0, 5.0, 4.9, 4.9], "r²SCAN+rVV10": [-2.65, 0.0, 5.0, 4.9, 4.9], "optB88-vdW": [-2.16, 0.0, 5.0, 4.9, 4.9], "RPBE": [-0.86, 0.0, 5.0, 4.9, 4.9]}, {"step": "Al(CH3)3* → Al(CH3)2* + CH3*", "times": "1/3", "rev-vdW-DF2": [-0.24, 0.0, 12.2, 12.2, 12.2], "r²SCAN+rVV10": [-0.24, 0.01, 12.2, 12.2, 12.2], "optB88-vdW": [-0.15, 0.01, 12.2, 12.2, 12.2], "RPBE": [-0.15, 0.02, 12.1, 12.1, 12.1], "bonds_at_the_saddle": "Al–C 2.46 Å", "log10_prefactor": 12.3}, {"step": "Al(CH3)2* → Al(CH3)* + CH3*", "times": "1/3", "note": "Its lowest proposed path had no saddle. Any further barrier is the height of a pose on that path over the lowest one.", "rev-vdW-DF2": [-0.23, 0.0, 12.9, 13.0, 13.0], "r²SCAN+rVV10": [-0.25, 0.01, 12.9, 13.0, 13.0], "optB88-vdW": [-0.13, 0.01, 12.9, 13.0, 13.0], "RPBE": [-0.08, 0.02, 12.7, 12.8, 12.9], "log10_prefactor": 13.0}, {"step": "CH3* → CH2* + H*", "rev-vdW-DF2": [-0.18, 0.41, 9.6, 10.2, 10.6], "r²SCAN+rVV10": [-0.23, 0.41, 9.6, 10.2, 10.6], "optB88-vdW": [-0.12, 0.46, 9.1, 9.7, 10.2], "RPBE": [-0.14, 0.44, 9.2, 9.9, 10.4], "bonds_at_the_saddle": "C–H 1.58 Å", "log10_prefactor": 13.8}, {"step": "CH2* → CH* + H*", "rev-vdW-DF2": [-0.59, 0.05, 12.9, 13.0, 13.0], "r²SCAN+rVV10": [-0.65, 0.04, 13.0, 13.1, 13.1], "optB88-vdW": [-0.56, 0.08, 12.6, 12.7, 12.7], "RPBE": [-0.55, 0.07, 12.7, 12.8, 12.8], "bonds_at_the_saddle": "C–H 1.44 Å", "log10_prefactor": 13.4}, {"step": "2 CH* → C2H2*", "times": "1/2", "rev-vdW-DF2": [0.46, 1.14, 0.6, 2.8, 4.3], "r²SCAN+rVV10": [0.57, 1.21, -0.1, 2.1, 3.7], "optB88-vdW": [0.4, 1.13, 0.7, 2.9, 4.4], "RPBE": [0.4, 1.13, 0.8, 2.9, 4.4], "bonds_at_the_saddle": "C–C 2.31 Å", "log10_prefactor": 12.8}, {"step": "C2H2* → C2H2(g)", "times": "1/2", "rev-vdW-DF2": [2.86, 2.86, -13.0, -7.8, -4.2], "r²SCAN+rVV10": [3.15, 3.15, -16.1, -10.4, -6.4], "optB88-vdW": [2.71, 2.71, -11.5, -6.6, -3.1], "RPBE": [2.1, 2.1, -5.0, -1.2, 1.5], "log10_prefactor": 17.3}, {"step": "2 H* → H2*, with no saddle by assumption", "note": "Many starts of H2* fell apart as they relaxed on the learned potential PET-MAD, so the simulation lets it split and rejoin with no saddle, beside any path that has one. DFT didn't test that.", "reaction_energy_eV": {"rev-vdW-DF2": 0.57, "r²SCAN+rVV10": 0.62, "optB88-vdW": 0.53, "RPBE": 0.53}}, {"step": "H2* → H2(g)", "rev-vdW-DF2": [0.47, 0.47, 9.4, 10.2, 10.7], "r²SCAN+rVV10": [0.65, 0.65, 7.4, 8.6, 9.3], "optB88-vdW": [0.39, 0.39, 10.3, 10.9, 11.3], "RPBE": [0.22, 0.22, 12.0, 12.3, 12.6], "log10_prefactor": 14.3}, {"step": "Al(CH3)Cl* → AlCl* + CH3*", "times": "1/3", "rev-vdW-DF2": [-0.15, 0.17, 10.6, 10.9, 11.1], "r²SCAN+rVV10": [-0.21, 0.17, 10.7, 11.0, 11.2], "optB88-vdW": [-0.02, 0.19, 10.5, 10.8, 11.0], "RPBE": [0.04, 0.2, 10.3, 10.7, 10.9], "bonds_at_the_saddle": "Al–C 2.96 Å", "log10_prefactor": 12.5}, {"step": "AlCl* → Al* + Cl*", "times": "1/3", "values": "as above"}, {"step": "Al(CH3)* + Cl* → Al(CH3)Cl*", "times": "1/3", "rev-vdW-DF2": [0.2, 0.33, 9.1, 9.7, 10.1], "r²SCAN+rVV10": [0.25, 0.37, 8.7, 9.3, 9.8], "optB88-vdW": [0.12, 0.27, 9.7, 10.2, 10.5], "RPBE": [0.05, 0.24, 10.1, 10.5, 10.8], "bonds_at_the_saddle": "Al–Cl 2.40 Å", "log10_prefactor": 12.6}]}]}, "competing_reactions": {"fastest_steps_of_each_reactant_and_ligand": {"RhCl(CO)2*": [{"step": "RhCl(CO)2* + Al* → Rh(CO)2* + AlCl*", "values": "as above"}, {"step": "RhCl(CO)2* → RhCl(CO)* + CO*", "rev-vdW-DF2": [-0.39, 0.29, 10.1, 10.6, 11.0], "r²SCAN+rVV10": [-0.37, 0.31, 9.8, 10.4, 10.8], "optB88-vdW": [-0.37, 0.27, 10.2, 10.7, 11.1], "RPBE": [-0.46, 0.26, 10.4, 10.9, 11.2], "bonds_at_the_saddle": "Rh–C 2.51 Å", "log10_prefactor": 13.1}, {"step": "RhCl(CO)2* → Rh(CO)2* + Cl*", "rev-vdW-DF2": [-0.25, 0.23, 10.1, 10.5, 10.8], "r²SCAN+rVV10": [-0.31, 0.25, 9.9, 10.3, 10.7], "optB88-vdW": [-0.15, 0.24, 10.1, 10.5, 10.8], "RPBE": [-0.09, 0.19, 10.5, 10.9, 11.1], "bonds_at_the_saddle": "Rh–Cl 3.29 Å", "log10_prefactor": 12.6}, {"step": "RhCl(CO)2* → RhCl(CO)2(g)", "rev-vdW-DF2": [3.58, 3.58, -19.3, -12.8, -8.3], "r²SCAN+rVV10": [4.14, 4.14, -25.3, -17.7, -12.5], "optB88-vdW": [3.53, 3.53, -18.9, -12.4, -8.0], "RPBE": [1.92, 1.92, -1.7, 1.7, 4.1], "log10_prefactor": 18.6}], "Al(CH3)3*": [{"step": "Al(CH3)3* → Al(CH3)2* + CH3*", "values": "as above"}, {"step": "RhCl(CO)2* + Al(CH3)3* → Al(CH3)3Cl* + Rh(CO)2*", "note": "Its top isn't a converged saddle, but is held where a learned potential's was.", "rev-vdW-DF2": [1.08, 1.08, 1.6, 3.7, 4.8], "r²SCAN+rVV10": [1.25, 1.25, -0.2, 2.2, 3.9], "optB88-vdW": [0.98, 0.98, 1.8, 3.4, 4.6], "RPBE": [0.71, 0.95, 1.3, 3.1, 4.2], "log10_prefactor": 13.2}, {"step": "Al(CH3)3* → Al(CH3)3(g)", "rev-vdW-DF2": [2.23, 2.23, -5.2, -1.2, 1.6], "r²SCAN+rVV10": [2.65, 2.65, -9.7, -4.9, -1.6], "optB88-vdW": [2.16, 2.16, -4.5, -0.6, 2.1], "RPBE": [0.86, 0.86, 9.3, 10.8, 11.8], "log10_prefactor": 18.4}], "CO*": [{"step": "CO* → CO(g)", "values": "as above"}, {"step": "CO* → C* + O*", "rev-vdW-DF2": [0.96, 2.8, -16.9, -11.8, -8.2], "r²SCAN+rVV10": [0.79, 2.83, -17.2, -12.1, -8.4], "optB88-vdW": [1.0, 2.84, -17.4, -12.2, -8.5], "RPBE": [1.24, 3.04, -19.5, -13.9, -10.0], "bonds_at_the_saddle": "C–O 1.86 Å", "log10_prefactor": 12.8}], "CH3*": [{"step": "CH3* → CH2* + H*", "values": "as above"}, {"step": "CH3* → CH3(g)", "rev-vdW-DF2": [2.13, 2.13, -5.7, -1.8, 0.8], "r²SCAN+rVV10": [2.13, 2.13, -5.7, -1.8, 0.8], "optB88-vdW": [1.99, 1.99, -4.2, -0.6, 1.9], "RPBE": [1.41, 1.41, 2.0, 4.5, 6.2], "log10_prefactor": 16.9}]}, "the_precursor_alone": {"about": "One dose and purge of the precursor on the clean face at 400 °C, in rev-vdW-DF2's simulation.", "gases_given_off_less_taken_up_per_nm2": {"CO(g)": 460, "RhCl(CO)2(g)": -220, "Cl2(g)": 110, "[RhCl(CO)2]2(g)": -4.0, "Cl(g)": 0.0063}, "left_on_each_nm2": {"Cl*": 7.1}, "doubt": "For its gases to leave at 400 °C, the model's crowding has to weaken their binding: Cl2's by at least 2.1 eV. On a real face they may stay, or react in another way.", "one_of_its_routes": "RhCl(CO)2(g) → Rh(s) + 1/2 Cl2(g) + 2 CO(g)", "steps": [{"step": "RhCl(CO)2(g) → RhCl(CO)2*", "rev-vdW-DF2": [-3.58, 0.0, -1.6, 0.5, 2.0], "r²SCAN+rVV10": [-4.14, 0.0, -2.8, -0.5, 1.1], "optB88-vdW": [-3.53, 0.0, -1.8, 0.4, 1.8], "RPBE": [-1.92, 0.0, 1.5, 3.0, 3.6]}, {"step": "RhCl(CO)2* → RhCl(CO)* + CO*", "values": "as above"}, {"step": "RhCl(CO)* → RhCl* + CO*", "rev-vdW-DF2": [0.47, 0.49, 7.5, 8.4, 9.0], "r²SCAN+rVV10": [0.51, 0.51, 7.3, 8.2, 8.9], "optB88-vdW": [0.5, 0.53, 7.1, 8.1, 8.7], "RPBE": [0.54, 0.63, 6.1, 7.2, 8.0], "bonds_at_the_saddle": "Rh–O 2.75 Å", "log10_prefactor": 12.7}, {"step": "RhCl* → Rh* + Cl*", "rev-vdW-DF2": [-0.02, 0.23, 10.1, 10.5, 10.8], "r²SCAN+rVV10": [-0.03, 0.24, 10.0, 10.4, 10.8], "optB88-vdW": [0.03, 0.26, 9.7, 10.2, 10.6], "RPBE": [0.07, 0.32, 9.2, 9.7, 10.2], "bonds_at_the_saddle": "Rh–Cl 2.86 Å", "log10_prefactor": 12.5}, {"step": "CO* → CO(g)", "times": "2", "values": "as above"}, {"step": "2 Cl* → Cl2(g)", "times": "1/2", "note": "No minimum was found for Cl2*, whose pieces stand for it.", "rev-vdW-DF2": [4.38, 4.38, -30.0, -22.0, -16.4], "r²SCAN+rVV10": [5.01, 5.01, -36.7, -27.6, -21.2], "optB88-vdW": [4.31, 4.31, -29.2, -21.4, -15.9], "RPBE": [3.31, 3.31, -18.7, -12.7, -8.5], "log10_prefactor": 16.4}, {"step": "Rh* → Rh(s)", "values": "as above"}]}, "by_thermodynamics": {"about": "Each reactant's most favourable overall reaction by itself or with the film, whatever its rate, among the calculated solids and this network's gases, by rev-vdW-DF2's free energy at 300 °C.", "[RhCl(CO)2]2": {"reaction": "[RhCl(CO)2]2(g) → 2 Rh(s) + 2 C(s) + 2 CO2(g) + Cl2(g)", "electronic energy, and free energy at 200, 300 and 400 °C with each gas at 1 bar, in eV": {"rev-vdW-DF2": [-0.03, -0.9, -1.07, -1.24], "r²SCAN+rVV10": [0.23, -0.64, -0.81, -0.98], "optB88-vdW": [0.19, -0.68, -0.85, -1.02], "RPBE": [0.94, 0.07, -0.1, -0.27]}, "agreement": "The functionals agree on the sign at 300 °C, where they differ by up to 0.97 eV, or 137% of its mean size."}, "Al(CH3)3": {"reaction": "Rh(s) + Al(CH3)3(g) → RhAl(s) + 3/4 C(s) + 9/4 CH4(g)", "electronic energy, and free energy at 200, 300 and 400 °C with each gas at 1 bar, in eV": {"rev-vdW-DF2": [-3.41, -3.72, -3.79, -3.85], "r²SCAN+rVV10": [-3.62, -3.93, -4.0, -4.06], "optB88-vdW": [-3.25, -3.56, -3.63, -3.69], "RPBE": [-3.27, -3.58, -3.65, -3.71]}, "agreement": "The functionals agree on the sign at 300 °C, where they differ by up to 0.37 eV, or 10% of its mean size."}}, "decomposition_in_the_gas": {"method": "Single points in Gaussian bases in our DFT code, on PBE0-D3(BJ) structures, for the single steps that a search with the learned potential OrbMol-v2 found likeliest. Saddles have transition-state theory's rates, and bonds that break without one a ceiling, from rejoining at every collision. The rates are for 10 Pa of the vapour in 100 Pa of N2, and are forward ones alone, so less is lost where the products rejoin. Surfaces, chains and routes of several steps aren't counted, and can be far faster. Against 5 measured rates of silanes' and aluminium alkyls' eliminations at high pressure, the rates were off by a mean factor of 18.1 in ωB97M-V, 19.8 in PBE0-D3(BJ) and 86.0 in r²SCAN-D4. As free-energy barriers, in ωB97M-V, 8 differences between them of over 0.2 eV (0.68 on average) were 29% off, and 100% had the right sign. So ωB97M-V missed our pass mark (tenfold, with differences under 50% off and 85% right in sign). No transition metal's rate was checked, nor the slowing at low pressure. These rates aren't in the simulation.", "[RhCl(CO)2]2": {"fastest_at_400_°C": "Rh2Cl2(CO)4 → Rh2Cl2(CO)3 + CO", "log10 of a ceiling on the calculated channels' forward rate per second at 200, 300 and 400 °C": {"ωB97M-V": [-3.2, 0.6, 3.3], "PBE0-D3(BJ)": [-6.4, -2.0, 1.1], "r²SCAN-D4": [-8.6, -3.8, -0.5], "ωB97M(2)": [-6.1, -1.8, 1.2]}, "notes_on_the_results": {"doubts": ["The splitting of Rh2Cl2(CO)4 isn't counted as decomposition. In ωB97M-V, under 0.1% of the formula units in 10 Pa are single RhCl(CO)2 at 100 °C, and 0.156% at 400 °C. The total lacks their reactions with each other, and the oligomers' own channels, but for a neutral ligand's loss."]}}, "Al(CH3)3": {"fastest_at_400_°C": "Al(CH3)3 → Al(CH3)2 + CH3", "log10 of a ceiling on the calculated channels' forward rate per second at 200, 300 and 400 °C": {"ωB97M-V": [-21.6, -14.8, -9.9], "PBE0-D3(BJ)": [-18.9, -12.6, -8.1], "r²SCAN-D4": [-17.6, -11.4, -7.1], "ωB97M(2)": [-21.1, -14.3, -9.6], "CCSD(T)": [-20.3, -13.7, -9.0]}}}}, "simulated_growth": {"about": "Simulated every 25 °C. Growth is the metal's atoms a nm² in the last cycle, and counts from 0.15. It's unlimited, as in chemical vapour deposition, if it's over 30 or if a dose of the precursor by itself still deposits over a quarter as much after 200 to 1,900 s of it, on the shared steps, which lack any traps or routes that this cycle's add. That deposit may then still be changing, by tenfold or more. What one reactant deposits otherwise is named at about that share, and etching is a net loss of the metal. Such rates assume an endless supply of gas. Self-limited growth needn't be saturated, since the cycle may clear the residues that stop a reactant by itself. A window is where growth is self-limited, the metal's share of the deposit is within 9 at.% of the film's, the precursor doesn't go on depositing with its residues, and no foreign solid is named. One is named only if it's favoured at the end of every dose (in unlimited growth, of the precursor's), among the elements and the incomplete set of compounds, nearly all binary, that were calculated. The face also has to hold over one atom a nm² of each of its foreign elements, even if only in whole ligands, so a solid may be favoured within a window too. Of several, the one that gains most for each of its atoms is named, though another may be more stable. Where the cycles swing, and no solid passes that test in all of them, one that passes it in over half of them is named. Wherever growth passed those tests as self-limited, up to five cycles were also run with the precursor's dose 100 times as long, and likewise with that of any co-reactant with Al or Zn. The precursor's part of a deposit is its metal, and that co-reactant's is all the rest. Unless that part was then under 4.5 atoms a nm², or under 7.5 times the usual growth, whole runs followed with the dose 10 and 100 times as long, and one that swings gives its mean. A rise from one length to the next is steep if each usual dose's length adds over 0.15 atoms a nm², and over a quarter of the usual growth. Growth doesn't count as self-limited where that part passes 45 atoms a nm² (80 for the precursor on a metal, with a co-reactant of Si or B, or with one of Al or Zn where the precursor alone deposits under 0.15) with or after a steep rise, even if it then levels off. Where the hundredfold dose gave under 45, but over 13.5 and over 22.5 times the usual growth, a dose 1,000 times as long was run too, which counts only if its own rise is steep. All those runs start from the clean face, which a longer dose can poison sooner, so a rise can be missed. The amounts are given up to 400 °C, and not for the further runs. All four functionals put every checked deposition from a halide, a carbonyl or RuO4 too far uphill, by about half of its enthalpy's mean size, so a lack of growth, or etching, may be false even where they agree.", "doubt": "The precursor's carbon has no sink in the model's main runs, so any that stays shuts the face, and limits the growth by assumption. A lack of deposition by the precursor alone, or a window's upper end, is therefore no sign that it's stable. In the other limit, if its carbon can also become graphite with no barrier, which may be too easy, the precursor alone first goes on depositing at 250 °C in rev-vdW-DF2. Only bare C atoms and chains become graphite, so any other fragments can jam the face, and delay that by over 100 K. AlCl or RhCl3 (which is assumed to be as volatile as RhI3) leaves as fast as its vapour pressure in the model allows at 475 to 650 °C in rev-vdW-DF2; 300 to 400 and 550 to 650 °C in r²SCAN+rVV10; 525 to 650 °C in optB88-vdW. That rate is an upper bound, and the pressure can be several powers of ten off, so any etching, onset or end of growth there is unsure. At 225 to 250 °C in rev-vdW-DF2; 300 °C in r²SCAN+rVV10; 225 to 275 °C in optB88-vdW growth counts as unlimited only because it's over 30 atoms a nm². It may be saturated, since one layer of Al can reduce about 70 of a monohalide. Growth counts as self-limited at 325 °C in r²SCAN+rVV10, though it's unlimited at a lower temperature. Only thresholds tell the two apart, so it may still rise in step with the dose. At 225 °C in rev-vdW-DF2; 200 and 250 to 375 °C in r²SCAN+rVV10; 175 to 200 °C in optB88-vdW; 100 to 150 °C in RPBE the cycles don't settle, but swing, and their mean is given. Such swings need the model's uniform layer, and may not be real. Near or below the simulated amounts of CHC*, DFT's layers rebuild the face or react, so their saturation is unsure, and a real face may go on reacting.", "rev-vdW-DF2": {"°C": [100, 150, 200, 250, 300, 350, 400], "Rh in a cycle": [0, 0.28, 8.1, 73, 80, 100, 240], "Al in a cycle": [0, 0, 0, 0, 0, 0, 12], "Rh from the precursor alone, with no sink for its carbon": [0.021, 0, 0.0092, 0.24, 3.5, 29, 220], "Rh from the precursor alone, if its residues can form solids, and its carbon graphite, with no barrier": [0.021, 0, 0.0092, 0.24, 3.5, 29, 220], "atoms from Al(CH3)3 alone, in one dose after a long exposure of the clean face": [0, 0, 0, 0.064, 0.73, 5.5, 32], "atoms a nm² in a cycle with longer doses of [RhCl(CO)2]2": {"150 °C": {"times as long": [1, 10, 100], "Rh": [0.28, 1.4, 9.4]}, "175 °C": {"times as long": [1, 10, 100], "Rh": [1.2, 12, 62]}, "200 °C": {"times as long": [1, 10, 100], "Rh": [8.1, 44, 66]}}, "still_changing_in_the_last_cycle": "150 °C", "where_the_layer_swings_from_cycle_to_cycle_so_that_the_last_ones'_mean_is_given": "225 °C", "C left in broken ligands by its first dose": [0, 0, 0, 0, 0, 0, 0], "at_125_°C_where_the_cycles_give_no_growth": {"left_on_each_nm2": {"Al*": 12, "CH3C*": 7.8, "Al(CH3)*": 7.8, "AlCl*": 0.81}, "most_limiting_step": "The face is still slowly filling with Cl, of which the doses remove less than they bring."}}, "r²SCAN+rVV10": {"outcomes": {"50 to 175 °C": "no growth of Rh, with solid C favoured", "200 to 275 °C": "self-limited growth, with solid C favoured", "300 °C": "unlimited growth", "325 °C": "self-limited growth, with solid C favoured", "350 to 375 °C": "unlimited growth, with solid C favoured", "400 °C": "unlimited growth, with solid C favoured; the co-reactant by itself, from the clean face, goes on depositing its own metal", "425 to 650 °C": "unlimited growth, off the film's composition, with solid C favoured; the co-reactant by itself, from the clean face, goes on depositing its own metal"}, "°C": [100, 150, 200, 250, 300, 350, 400], "Rh in a cycle": [0, 0, 0.6, 23, 44, 46, 100], "Al in a cycle": [0, 0, 0, 0, 0, 0, 9.2], "Rh from the precursor alone, with no sink for its carbon": [0.019, 0, 0, 0.009, 0.17, 2.2, 15], "Rh from the precursor alone, if its residues can form solids, and its carbon graphite, with no barrier": [0.019, 0, 0, 0.009, 0.17, 2.2, 15], "atoms from Al(CH3)3 alone, in one dose after a long exposure of the clean face": [0, 0, 0, 0.036, 0.51, 4.5, 29], "atoms a nm² in a cycle with longer doses of [RhCl(CO)2]2": {"200 °C": {"times as long": [1, 10, 100], "Rh": [0.6, 9.4, 51]}, "225 °C": {"times as long": [1, 10, 100], "Rh": [4.5, 35, 70]}}, "where_the_layer_swings_from_cycle_to_cycle_so_that_the_last_ones'_mean_is_given": "200 and 250 to 375 °C", "C left in broken ligands by its first dose": [0, 0, 0, 0, 0, 0, 0], "at_175_°C_where_the_cycles_give_no_growth": {"left_on_each_nm2": {"Al*": 15, "CH3C*": 7.8, "AlCl*": 6.8, "Al(CH3)*": 1.7}, "most_limiting_step": "The face is still slowly filling with Cl, of which the doses remove less than they bring."}}, "optB88-vdW": {"outcomes": {"50 to 125 °C": "no growth of Rh, with solid C favoured", "150 to 200 °C": "self-limited growth, with solid C favoured", "225 °C": "unlimited growth, with solid C favoured", "250 to 300 °C": "unlimited growth", "325 to 650 °C": "unlimited growth, with solid C favoured"}, "°C": [100, 150, 200, 250, 300, 350, 400], "Rh in a cycle": [0, 1.5, 21, 70, 78, 93, 210], "Rh from the precursor alone, with no sink for its carbon": [0, 0, 0.006, 0.18, 2.6, 22, 160], "Rh from the precursor alone, if its residues can form solids, and its carbon graphite, with no barrier": [0, 0, 0.006, 0.18, 2.6, 22, 160], "atoms from Al(CH3)3 alone, in one dose after a long exposure of the clean face": [0, 0, 0, 0.017, 0.2, 1.5, 8.7], "atoms a nm² in a cycle with longer doses of [RhCl(CO)2]2": {"150 °C": {"times as long": [1, 10, 100], "Rh": [1.5, 3.7, 21]}, "175 °C": {"times as long": [1, 10, 100], "Rh": [5.7, 24, 62]}}, "still_changing_in_the_last_cycle": "125 to 150 °C", "where_the_layer_swings_from_cycle_to_cycle_so_that_the_last_ones'_mean_is_given": "175 to 200 °C", "C left in broken ligands by its first dose": [0, 0, 0, 0, 0, 0, 0], "at_125_°C_where_the_cycles_give_no_growth": {"left_on_each_nm2": {"Al*": 12, "CH3C*": 7.9, "Al(CH3)*": 7.1, "AlCl*": 1.3}, "most_limiting_step": "The face is still slowly filling with Cl, of which the doses remove less than they bring."}}, "RPBE": {"outcomes": {"50 to 100 °C": "no growth of Rh, with solid C favoured", "125 to 175 °C": "self-limited growth, with solid C favoured", "200 to 225 °C": "unlimited growth", "250 to 650 °C": "unlimited growth, with solid C favoured"}, "°C": [100, 150, 200, 250, 300, 350, 400], "Rh in a cycle": [0.13, 12, 34, 120, 480, 1100, 1300], "Rh from the precursor alone, with no sink for its carbon": [0.0086, 0.23, 6.5, 89, 540, 1700, 2500], "Rh from the precursor alone, if its residues can form solids, and its carbon graphite, with no barrier": [0.0086, 0.23, 6.5, 89, 540, 1700, 2500], "atoms from Al(CH3)3 alone, in one dose after a long exposure of the clean face": [0, 0, 0, 0, 0.0097, 0.062, 0.33], "atoms a nm² in a cycle with longer doses of [RhCl(CO)2]2": {"125 °C": {"times as long": [1, 10, 100, 1000], "Rh": [1.0, 5.9, 29, 53]}}, "where_the_layer_swings_from_cycle_to_cycle_so_that_the_last_ones'_mean_is_given": "100 to 150 °C", "C left in broken ligands by its first dose": [0, 0, 0, 0, 0, 0, 0], "at_100_°C_where_the_cycles_give_no_growth": {"left_on_each_nm2": {"AlCl*": 7.8, "CH3C*": 3.9, "CH*": 3.0, "Al(CH3)*": 0.13}}}, "rev-vdW-DF2, if every adsorbate crowds every other": {"50 to 150 °C": "no growth of Rh, with solid C favoured", "175 to 225 °C": "no growth of Rh", "250 °C": "self-limited growth, with solid RhAl favoured", "275 °C": "unlimited growth, with solid RhAl favoured", "300 °C": "unlimited growth, with solid C favoured", "325 to 375 °C": "unlimited growth, with solid RhAl favoured", "400 to 650 °C": "unlimited growth"}, "rev-vdW-DF2, if a metal atom can join or leave the film with one halogen, as at a kink": {"50 to 125 °C": "no growth of Rh, with solid C favoured", "150 to 200 °C": "self-limited growth, with solid C favoured", "225 to 625 °C": "unlimited growth, with solid C favoured", "650 °C": "unlimited growth, off the film's composition, with solid C favoured"}}, "one_simulated_cycle": {"about": "Cycle 24 of rev-vdW-DF2's simulation at 175 °C, on each nm². Only the largest amounts are given.", "doses": [{"dose": "[RhCl(CO)2]2", "gases_given_off_less_taken_up": {"CO(g)": 2.2, "[RhCl(CO)2]2(g)": -0.55, "AlCl3(g)": 0.4, "H2(g)": 0.27, "RhCl(CO)2(g)": -0.088, "C2H2(g)": 0.083}, "left_after_its_purge": {"Al*": 10, "AlCl*": 8.0, "CH3C*": 7.2, "CH*": 0.29, "CHC*": 0.28, "CCO*": 0.25}}, {"dose": "Al(CH3)3", "gases_given_off_less_taken_up": {"H2(g)": 0.92, "C2H2(g)": 0.51, "Al(CH3)3(g)": -0.4, "CO(g)": 0.18}, "left_after_its_purge": {"Al*": 11, "AlCl*": 8.0, "CH3C*": 7.4, "CH*": 0.25, "CHC*": 0.21, "CCO*": 0.071}}]}, "simulated_window_up_to_400_°C": {"rev-vdW-DF2": "none", "r²SCAN+rVV10": "none", "optB88-vdW": "none", "RPBE": "none", "agreement": "No functional has one.", "rev-vdW-DF2, if every adsorbate crowds every other": "none", "rev-vdW-DF2, if a metal atom can join or leave the film with one halogen, as at a kink": "none", "self-limited growth, without the window's other conditions": {"rev-vdW-DF2": "150 to 200 °C", "r²SCAN+rVV10": "200 to 275 and 325 °C", "optB88-vdW": "150 to 200 °C", "RPBE": "125 to 175 °C"}}}